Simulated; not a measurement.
{"formula": "TlNpVO6", "space_group": "C2", "property": "electric field gradients and quadrupole couplings", "method": {"name": "r²SCAN+U (U = 1 eV on Np and 1 eV on V)", "program": "dft", "known_error": "In our tests on 74 crystals, none a known magnet or with a U, 83 quadrupole couplings lay typically 10% from the measured ones, but small ones can be far off, and in four salts with nearly degenerate d orbitals Fe's Mössbauer splittings were mostly 1.6 to 3 times too large."}, "notes": ["The gradients are for atoms at rest. Vzz is the tensor's principal value of largest size. A coupling is the size of eQVzz/h, for the isotope's tabulated quadrupole moment Q (Stone, IAEA, INDC(NDS)-0833, 2021). A site's number counts its element's sites in the structure's order.", "Spin–orbit coupling is left out, which can move the gradients at and beside Tl and Np. In our tests it moved some heavy elements' by next to nothing, and Bi's in Bi₂Se₃ by over half.", "We haven't compared a gradient at Tl with measurement, so the known error doesn't cover it.", "The gradients are those of the magnetic state, whose order, uneven filling of the orbitals or slight distortion can give a site a gradient or an asymmetry that the structure's symmetry forbids. Where it makes a site's atoms differ, the largest is given. An NQR line leaves out the hyperfine field of that order, which would split it.", "The remaining notes are on the crystal's structure and ground state.", "The ground state's moments on neptunium are the spins alone, without the orbital moments that spin–orbit coupling brings. The real moments on neptunium, and their order, may be quite different, or they may vanish.", "With spin–orbit coupling a gap in r²SCAN+U is usually too narrow, so it needn't be nearer the real one than the gap without.", "r²SCAN+U can choose the wrong magnetic order, or give one to a crystal that really has none."], "caution": "The crystal's structure or ground state is in some doubt; see the notes after the results.", "structure": {"cell": {"a": 5.001, "b": 11.142, "c": 5.946, "beta": 96}, "sites": [["Tl", "2a", 0, 0, 0], ["Np", "2b", 0, 0.709, 0.5], ["V", "2b", 0, 0.4296, 0.5], ["O", "4c", 0.1435, 0.5317, 0.3372], ["O", "4c", 0.2516, 0.7097, 0.7336], ["O", "4c", 0.2452, 0.8494, 0.3468]], "relaxed_in": "r²SCAN+U (U = 1 eV on Np and 1 eV on V)", "starting_structure": "a calculated one from the Alexandria database"}, "values": {"sites": {"Tl": {"Vzz_1e21_V_per_m2": -7.02, "asymmetry": 0.03}, "Np": {"Vzz_1e21_V_per_m2": null}, "V": {"Vzz_1e21_V_per_m2": 5.73, "asymmetry": 0.51, "Vzz_axis": "at 43° to its shortest bond (to O)", "isotope": "51V", "quadrupole_coupling_size_MHz": 7.21, "highest_NQR_line_MHz": 1.5}, "O1": {"Vzz_1e21_V_per_m2": -3.51, "asymmetry": 0.13, "isotope": "17O", "quadrupole_coupling_size_MHz": 2.17, "highest_NQR_line_MHz": 0.649}, "O2": {"Vzz_1e21_V_per_m2": 2.5, "asymmetry": 0.14, "isotope": "17O", "quadrupole_coupling_size_MHz": 1.55, "highest_NQR_line_MHz": 0.463}, "O3": {"Vzz_1e21_V_per_m2": 2.25, "asymmetry": 0.46, "isotope": "17O", "quadrupole_coupling_size_MHz": 1.39, "highest_NQR_line_MHz": 0.402}}}, "ground_state": {"method": "r²SCAN+U", "program": "dft", "energy_above_hull_meV_per_atom": 20, "magnetic_order": "ferromagnetic", "kind_of_order_is_decided_in_this_method": false}, "notes_on_the_results": {"notes": ["In 10²¹ V/m², Vzz comes out as +92.3 (asymmetry 0.54) at Np. That isn't given as a value, since the f shell may be partly filled, and this calculation can't be relied on for which of its orbitals are filled.", "By Löwdin's projections, V's d orbitals hold 3.24 electrons, and dxy + dx²−y² − (dxz + dyz)/2 − dz² is +0.06, with z along the axis of Vzz. These counts move charge from anions to cations, so they compare only between sites with like neighbours, and to about 0.03 electron. A positive imbalance makes Vzz more positive, but uneven p orbitals, which aren't counted, often outweigh it.", "The remaining notes are on the crystal's structure and ground state.", "The magnetic order is undecided, since the lowest states are too close to rank with confidence.", "The gap depends on the order: in r²SCAN+U and on the same k-points, another state, with opposed spins and no net moment, has a gap that is 0.09 eV wider.", "The electrons with a U may settle in several states, and this is the lowest that a search found in this cell."]}, "run_times": {"this_property": ["r²SCAN+U single point with electric field gradients (9 atoms, 240 k-points, spin-polarised): 39 s on 16 vCPUs (Intel Xeon).", "r²SCAN+U single point (9 atoms, 240 k-points, spin-polarised): 48 s on 16 vCPUs (Intel Xeon).", "Together these used 23 vCPU-minutes."]}}